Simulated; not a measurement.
{"formula": "AuIrTe2", "space_group": "R-3m", "property": "Mössbauer parameters", "of": {"nucleus": "197Au"}, "method": {"name": "r²SCAN+rVV10", "program": "dft", "known_error": "Those of linear gold(I) were 11 to 38% too small, and those of square-planar gold(III) up to 1.9 mm/s off, most of all where the measured one is near zero."}, "notes": ["Spin–orbit coupling is left out, which can move the gradients at and beside Au, Ir and Te. In our tests it moved some heavy elements' by next to nothing, and Bi's in Bi₂Se₃ by over half.", "The line was fitted to shifts from −1.47 to +2.45 mm/s, so one outside that range may be further off.", "The remaining notes are on the crystal's structure and ground state.", "Without spin–orbit coupling, a narrow gap in r²SCAN+rVV10 of a compound of Sb, Te, Hg or Tl can be too wide as well as too narrow.", "With spin–orbit coupling a gap in r²SCAN+rVV10 is usually too narrow, so it needn't be nearer the real one than the gap without."], "structure": {"cell": {"a": 3.989, "c": 23.327}, "sites": [["Au", "3a", 0, 0, 0], ["Ir", "3b", 0, 0, 0.5], ["Te", "6c", 0, 0, 0.1105]], "relaxed_in": "r²SCAN+rVV10", "starting_structure": "a calculated one from the Alexandria database"}, "values": {"sites": {"Au": {"isomer_shift_mm_per_s": null, "quadrupole_splitting_mm_per_s": -4.72, "Vzz_1e21_V_per_m2": -44.5, "asymmetry": 0, "Vzz_axis": "along c (towards a neighbouring Te)"}}}, "ground_state": {"method": "r²SCAN+rVV10", "program": "dft", "energy_above_hull_meV_per_atom": 124, "magnetic_order": "none"}, "notes_on_the_results": {"notes": ["The parameters are for atoms at rest. Velocities are for the γ ray of 77.3 keV. The splitting has the sign of eQVzz, for the ground level's tabulated quadrupole moment Q of +547 mb (Stone, IAEA, INDC(NDS)-0833, 2021).", "At Au the isomer shift comes out as +2.68 mm/s.", "By Löwdin's projections in the DFT code, Au's d orbitals hold 9.77 electrons, and dxy + dx²−y² − (dxz + dyz)/2 − dz² is +0.18, with z along the axis of Vzz. These counts move charge from anions to cations, so they compare only between sites with like neighbours, and to about 0.03 electron. A positive imbalance makes Vzz more positive, but uneven p orbitals, which aren't counted, often outweigh it.", "The isomer shift is against a source in Pt, from the density at the nucleus by a straight line that is fitted to the measured shifts of 12 sites. It misses those by nearly a fifth of their range, so the shift isn't given as a value.", "The remaining notes are on the crystal's structure and ground state.", "Spin–orbit coupling takes the ground state's density of states at the Fermi level from 0.00 to 0.02 per eV per atom."]}, "run_times": {"this_property": ["r²SCAN+rVV10 single point with electric field gradients (4 atoms, 432 k-points): 9 s on 4 vCPUs (Intel Xeon).", "r²SCAN+rVV10 single point (4 atoms, 432 k-points): 11 s on 4 vCPUs (AMD EPYC).", "Together these used 80 vCPU-seconds."]}}